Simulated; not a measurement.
{"formula": "ZnTe", "space_group": "F-43m", "property": "Seebeck coefficient against doping and temperature", "of": {"carriers": "holes"}, "method": {"name": "Boltzmann equation at a constant relaxation time, on r²SCAN's bands with spin–orbit coupling and without rVV10", "program": "The DFT code and BoltzTraP2 26.3.1"}, "notes": ["BoltzTraP2 interpolated the bands from 106 k-points that symmetry leaves distinct, and misses further points near the edges by about 1 meV.", "Each mass is that of one parabolic band with as many holes and the same conductivity or Seebeck coefficient.", "While one sign of carrier conducts, the coefficient depends on how the relaxation time changes with energy, and not on its length. The second set of values has scattering in proportion to the density of states, which in doped crystals missed measurements by more, nearly always falling short, and sometimes had the wrong sign.", "Doping only moves the Fermi level in the static crystal's bands, which is crude at 10²¹ per cm³. Phonon drag and polarons are left out, and whether the crystal can be so doped or so heated isn't calculated.", "The remaining notes are on the crystal's structure and ground state.", "The gap in r²SCAN+rVV10 is typically 20 to 30% too narrow, by our tests.", "With spin–orbit coupling a gap in r²SCAN+rVV10 is usually too narrow, so it needn't be nearer the real one than the gap without."], "caution": "Some of these results are doubtful; see the notes after them.", "structure": {"cell": {"a": 6.082}, "sites": [["Zn", "4a", 0, 0, 0], ["Te", "4c", 0.25, 0.25, 0.25]], "relaxed_in": "r²SCAN+rVV10", "starting_structure": "a calculated one from the Materials Project"}, "values": {"net_doping_per_cm3": [1e+18, 1e+19, 1e+20, 1e+21], "seebeck_coefficient_microvolt_per_K": {"300 K": [452, 258, 98, 30], "600 K": [547, 351, 169, 59], "900 K": [607, 410, 222, 87]}, "seebeck_coefficient_with_scattering_by_density_of_states_microvolt_per_K": {"300 K": [398, 208, 61, 10], "600 K": [489, 294, 117, 21], "900 K": [543, 346, 160, 35]}, "conductivity_over_relaxation_time_1e18_per_ohm_m_s": {"300 K": [0.06, 0.6, 5.6, 44], "600 K": [0.056, 0.56, 5.4, 43], "900 K": [0.053, 0.52, 5.1, 42]}, "undoped_seebeck_coefficient_microvolt_per_K": {"900 K": -516}, "undoped_seebeck_coefficient_with_scattering_by_density_of_states_microvolt_per_K": {"900 K": -874}, "undoped_conductivity_over_relaxation_time_1e18_per_ohm_m_s": {"900 K": 0.0002}, "undoped_carriers_of_each_sign_per_cm3": {"900 K": 860000000000000.0}, "fermi_level_below_the_valence_band_top_eV": {"300 K": [-0.07, -0.01, 0.1, 0.4], "600 K": [-0.2, -0.08, 0.07, 0.39], "900 K": [-0.35, -0.17, 0.03, 0.37]}, "conductivity_mass_in_electron_masses": {"300 K": [0.47, 0.47, 0.5, 0.65], "600 K": [0.5, 0.5, 0.52, 0.65], "900 K": [0.54, 0.54, 0.55, 0.66]}, "seebeck_mass_in_electron_masses": {"300 K": [0.72, 0.73, 0.76, 0.99], "600 K": [0.76, 0.76, 0.79, 0.99], "900 K": [0.8, 0.81, 0.83, 1.0]}, "highest_power_factor_over_relaxation_time_1e10_W_per_m_K2_s": {"300 K": 5.6, "600 K": 16, "900 K": 32}, "doping_at_that_power_factor_per_cm3": {"300 K": 6e+19, "600 K": 2e+20, "900 K": 1e+21}, "seebeck_coefficient_at_that_power_factor_microvolt_per_K": {"300 K": 129, "600 K": 125, "900 K": 87}, "with_a_coefficient_of_at_least_100_microvolt_per_K": {"highest_power_factor_over_relaxation_time_1e10_W_per_m_K2_s": {"900 K": 32}, "doping_at_that_power_factor_per_cm3": {"900 K": 7e+20}, "seebeck_coefficient_at_that_power_factor_microvolt_per_K": {"900 K": 101}}, "gap_of_these_bands_eV": 1.6}, "ground_state": {"method": "r²SCAN+rVV10", "program": "dft", "energy_above_hull_meV_per_atom": 0, "magnetic_order": "none"}, "notes_on_the_results": {"notes": ["The bands have a gap of 1.60 eV, against a gap of 1.87 eV without spin–orbit coupling.", "Within 0.3 eV of their top, the valence bands have maxima at Γ (one valley, shared by 2 bands).", "The undoped values hang on the gap, and the coefficient above all on the assumption that electrons and holes have the same relaxation time. At 900 K they hold only for a perfect crystal, since a real one's defects can outnumber so few carriers. At 900 K the coefficient can be tens of μV/K off, since the sums count no state over 18 kT from the Fermi level. At 300 and 600 K the gap is too wide for the sums to give them.", "The highest power factor is sought among the dopings of 10¹⁷ to 10²¹ per cm³ that give the coefficient the carriers' own sign, and leave the Fermi level within 0.5 eV of the gap. At 900 K it is still rising at one of those limits. At 900 K its coefficient is under 100 μV/K in size, so the carriers' own conduction of heat would leave a poor thermoelectric.", "The remaining notes are on the crystal's structure and ground state.", "The crystal's relaxation began in space group P3_1 with 6 atoms in the primitive cell, and ended within 0.03 Å of the higher symmetry of space group F-43m."], "on_the_method": {"known_error": "In our only tests with gaps over 1 eV in r²SCAN, on three oxides and TiCoSb, whose gaps reach 2.2 eV, it fell short of all 14 measured coefficients, typically by a third."}}, "run_times": {"this_property": ["r²SCAN single point, 2 runs (2 atoms): 4 s (6×6×6 k-mesh) and 6 s (9×9×9 k-mesh) on 4 vCPUs.", "r²SCAN single point with band energies, 2 runs (2 atoms, 6×6×6 k-mesh): 6 s (bands at 9 k-points) and 7 s (bands at 45 k-points) on 4 vCPUs (AMD EPYC).", "r²SCAN+SOC single point with band energies, 4 runs (2 atoms, 6×6×6 k-mesh): from 7 s (bands at 10 k-points) to 11 s (bands at 35 k-points) on 4 vCPUs, summing to 36 s.", "BoltzTraP2, band interpolation and Boltzmann transport (2 atoms, 10 bands, 106 irreducible k-points): 16 s on 4 vCPUs (AMD EPYC).", "BoltzTraP2, band interpolation and search for valleys (2 atoms, 10 bands, 106 irreducible k-points): 14 s on 4 vCPUs (AMD EPYC).", "Together these used 5.9 vCPU-minutes."]}}